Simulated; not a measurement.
{"material": "amorphous Sc₀.₉Al₀.₁O₁.₂₉N₀.₁₄ on 4H-SiC", "family": "amorphous insulators on GaN and silicon carbide", "design": {"channel": "4H-SiC", "host": "Sc", "guest": "Al", "share": 0.1, "nitrogen": 0.1}, "what": "one periodic stack of amorphous Sc₀.₉Al₀.₁O₁.₂₉N₀.₁₄ and 4H-SiC(0001), with two interfaces", "formula": "Al4Sc37C120H24N7O63Si120", "method": "Quenched from the melt with the learned potential PET-MAD, and partly relaxed in r²SCAN with the channel's inner planes held. The barriers use this stack's line-up, HSE06 edges for the channel, and dielectric-dependent PBE0 edges for the vibrating glass. The channel is two mirrored halves, whose backs are capped with hydrogen and face each other across a gap.", "check_against_measurements": {"summary": "Barriers for holes were compared with 18 photoemission values from three groups, mostly of simple oxides on GaN. A change of insulator within one group's values was 0.63 eV off, against 1.03 eV for predicting no change, but among the metal oxides alone it was hardly better than predicting no change. Barriers for electrons failed the same check (1.6 eV off, no better than no change), and oxynitrides, the interface's own dipole and the other properties are unchecked.", "properties": {"barrier for holes": {"bar": "missed, with an error in a change of 0.63 eV, where 0.5 was allowed and predicting no change gives 1.03", "least_change_taken_as_resolved": "0.65 eV"}}, "failed": {"barrier for electrons": "an error in a change of 1.63 eV, against a bar of 0.50 and 1.60 for predicting no change"}}, "known_limit": "Against 12 measured cases on GaN and SiC, ten of this method's conduction edges were within about 0.8 eV, as often high as low. MgO's was about 3 eV too low, and that of an oxide of Al and Ti 1.5 eV too high. So a change in the barrier for electrons between insulators was no better than predicting none.", "caveats": ["By our own rule, a cell is partly crystallised if its cations' strongest Bragg peak is over half a perfect crystal's. Glassy ones have 0.15 to 0.4 of it, and some lie between.", "The hybrid's gaps of these glasses can miss those of real films by about 2 eV either way. Silica's is 9.9 eV against a measured 8.9 (Afanas'ev and Stesmans, 2000), and MgO's barriers on GaN are 2.3 eV for holes and 0.1 for electrons, against a measured 1.2 and 2.8 (Supardan and colleagues, 2019)."], "quench_ps": 13.8, "partly_crystallised": false, "strongest_bragg_peak_of_the_cations": 0.374, "barriers_ev": {"electrons": 1.14, "holes": 0.728}, "r2scan_gap_at_one_k_point_ev": 1.454, "largest_force_left_ev_angstrom": 0.049, "structure_from_learned_potential": {"lattice_angstrom": [[9.228, 5.328, 0.0], [-9.228, 5.328, 0.0], [0.0, 0.0, 43.522]], "sites_fractional": [["Si", 0.0005, 0.5005, 0.6317], ["Si", 0.1706, 0.8409, 0.6317], ["Si", 0.9983, 0.0003, 0.6307], ["Si", 0.168, 0.3358, 0.6213], ["Si", 0.3351, 0.6759, 0.6314], ["Si", 0.338, 0.172, 0.6293], ["Si", 0.5025, 0.5044, 0.6295], ["Si", 0.6668, 0.8325, 0.631], ["Si", 0.5035, 0.0055, 0.63], ["Si", 0.6666, 0.3376, 0.6319], ["Si", 0.8362, 0.668, 0.6302], ["Si", 0.8276, 0.165, 0.6305], ["C", 0.1666, 0.6701, 0.6171], ["C", 0.3359, 0.0041, 0.6154], ["C", 0.1669, 0.1672, 0.6154], ["C", 0.3342, 0.506, 0.6159], ["C", 0.5023, 0.8368, 0.6158], ["C", 0.5014, 0.3381, 0.6151], ["C", 0.6689, 0.6686, 0.6152], ["C", 0.8328, 0.0011, 0.6163], ["C", 0.6675, 0.1712, 0.6152], ["C", 0.8354, 0.5012, 0.616], ["C", 0.0025, 0.8368, 0.6159], ["C", 0.9985, 0.3326, 0.616], ["Si", 0.1664, 0.6679, 0.5728], ["Si", 0.334, 0.0005, 0.5721], ["Si", 0.1664, 0.1657, 0.5711], ["Si", 0.3343, 0.502, 0.5712], ["Si", 0.5005, 0.8343, 0.5723], ["Si", 0.5012, 0.3342, 0.572], ["Si", 0.6675, 0.667, 0.572], ["Si", 0.8324, 0.9995, 0.5724], ["Si", 0.6664, 0.1673, 0.5721], ["Si", 0.8336, 0.5003, 0.5725], ["Si", 0.0003, 0.8335, 0.5723], ["Si", 0.9986, 0.3331, 0.5713], ["C", 0.1667, 0.5, 0.5575], ["C", 0.3333, 0.8333, 0.5575], ["C", 0.1667, 1.0, 0.5575], ["C", 0.3333, 0.3333, 0.5575], ["C", 0.5, 0.6667, 0.5575], ["C", 0.5, 0.1667, 0.5575], ["C", 0.6667, 0.5, 0.5575], ["C", 0.8333, 0.8333, 0.5575], ["C", 0.6667, 1.0, 0.5575], ["C", 0.8333, 0.3333, 0.5575], ["C", 0.0, 0.6667, 0.5575], ["C", 0.0, 0.1667, 0.5575], ["Si", 0.1667, 0.5, 0.514], ["Si", 0.3333, 0.8333, 0.514], ["Si", 0.1667, 1.0, 0.514], ["Si", 0.3333, 0.3333, 0.514], ["Si", 0.5, 0.6667, 0.514], ["Si", 0.5, 0.1667, 0.514], ["Si", 0.6667, 0.5, 0.514], ["Si", 0.8333, 0.8333, 0.514], ["Si", 0.6667, 1.0, 0.514], ["Si", 0.8333, 0.3333, 0.514], ["Si", 0.0, 0.6667, 0.514], ["Si", 0.0, 0.1667, 0.514], ["C", 0.1667, 0.6667, 0.4995], ["C", 0.3333, 0.0, 0.4995], ["C", 0.1667, 0.1667, 0.4995], ["C", 0.3333, 0.5, 0.4995], ["C", 0.5, 0.8333, 0.4995], ["C", 0.5, 0.3333, 0.4995], ["C", 0.6667, 0.6667, 0.4995], ["C", 0.8333, 0.0, 0.4995], ["C", 0.6667, 0.1667, 0.4995], ["C", 0.8333, 0.5, 0.4995], ["C", 0.0, 0.8333, 0.4995], ["C", 0.0, 0.3333, 0.4995], ["Si", 0.1667, 0.6667, 0.4561], ["Si", 0.3333, 0.0, 0.4561], ["Si", 0.1667, 0.1667, 0.4561], ["Si", 0.3333, 0.5, 0.4561], ["Si", 0.5, 0.8333, 0.4561], ["Si", 0.5, 0.3333, 0.4561], ["Si", 0.6667, 0.6667, 0.4561], ["Si", 0.8333, 0.0, 0.4561], ["Si", 0.6667, 0.1667, 0.4561], ["Si", 0.8333, 0.5, 0.4561], ["Si", 0.0, 0.8333, 0.4561], ["Si", 0.0, 0.3333, 0.4561], ["C", 1.0, 0.5, 0.4418], ["C", 0.1667, 0.8333, 0.4418], ["C", 0.0, 0.0, 0.4418], ["C", 0.1667, 0.3333, 0.4418], ["C", 0.3333, 0.6667, 0.4418], ["C", 0.3333, 0.1667, 0.4418], ["C", 0.5, 0.5, 0.4418], ["C", 0.6667, 0.8333, 0.4418], ["C", 0.5, 1.0, 0.4418], ["C", 0.6667, 0.3333, 0.4418], ["C", 0.8333, 0.6667, 0.4418], ["C", 0.8333, 0.1667, 0.4418], ["Si", 1.0, 0.5, 0.3983], ["Si", 0.1667, 0.8333, 0.3983], ["Si", 0.0, 0.0, 0.3983], ["Si", 0.1667, 0.3333, 0.3983], ["Si", 0.3333, 0.6667, 0.3983], ["Si", 0.3333, 0.1667, 0.3983], ["Si", 0.5, 0.5, 0.3983], ["Si", 0.6667, 0.8333, 0.3983], ["Si", 0.5, 1.0, 0.3983], ["Si", 0.6667, 0.3333, 0.3983], ["Si", 0.8333, 0.6667, 0.3983], ["Si", 0.8333, 0.1667, 0.3983], ["C", 0.1667, 0.6667, 0.3838], ["C", 0.3333, 0.0, 0.3838], ["C", 0.1667, 0.1667, 0.3838], ["C", 0.3333, 0.5, 0.3838], ["C", 0.5, 0.8333, 0.3838], ["C", 0.5, 0.3333, 0.3838], ["C", 0.6667, 0.6667, 0.3838], ["C", 0.8333, 0.0, 0.3838], ["C", 0.6667, 0.1667, 0.3838], ["C", 0.8333, 0.5, 0.3838], ["C", 0.0, 0.8333, 0.3838], ["C", 0.0, 0.3333, 0.3838], ["H", 0.1667, 0.6667, 0.3592], ["H", 0.3333, 0.0, 0.3592], ["H", 0.1667, 0.1667, 0.3592], ["H", 0.3333, 0.5, 0.3592], ["H", 0.5, 0.8333, 0.3592], ["H", 0.5, 0.3333, 0.3592], ["H", 0.6667, 0.6667, 0.3592], ["H", 0.8333, 0.0, 0.3592], ["H", 0.6667, 0.1667, 0.3592], ["H", 0.8333, 0.5, 0.3592], ["H", 0.0, 0.8333, 0.3592], ["H", 0.0, 0.3333, 0.3592], ["Si", 0.0033, 0.5061, 0.998], ["Si", 0.1712, 0.8358, 0.9998], ["Si", 0.0019, 0.0082, 0.9994], ["Si", 0.1685, 0.3369, 0.9994], ["Si", 0.3358, 0.6715, 0.9966], ["Si", 0.3357, 0.1699, 0.0012], ["Si", 0.5028, 0.5011, 0.0004], ["Si", 0.6665, 0.8394, 0.9992], ["Si", 0.5033, 0.0068, 0.0009], ["Si", 0.6633, 0.3354, 0.0003], ["Si", 0.8349, 0.6702, 0.0085], ["Si", 0.834, 0.1753, 0.9991], ["C", 0.1685, 0.669, 0.0135], ["C", 0.3337, 0.002, 0.015], ["C", 0.1674, 0.1699, 0.0147], ["C", 0.3361, 0.5042, 0.0132], ["C", 0.5007, 0.8362, 0.0141], ["C", 0.5004, 0.3361, 0.0156], ["C", 0.6682, 0.6721, 0.0145], ["C", 0.8342, 0.0056, 0.0131], ["C", 0.6696, 0.1731, 0.015], ["C", 0.8347, 0.5025, 0.0142], ["C", 0.0026, 0.839, 0.0136], ["C", 0.0019, 0.3393, 0.0137], ["Si", 0.1678, 0.6668, 0.0572], ["Si", 0.3336, 1.0, 0.058], ["Si", 0.1666, 0.1676, 0.0579], ["Si", 0.3333, 0.5007, 0.0571], ["Si", 0.4997, 0.8335, 0.0574], ["Si", 0.4995, 0.3332, 0.0583], ["Si", 0.666, 0.6676, 0.0587], ["Si", 0.8333, 0.0017, 0.0573], ["Si", 0.6672, 0.1675, 0.058], ["Si", 0.8338, 0.4994, 0.0585], ["Si", 0.0013, 0.8352, 0.0585], ["Si", 0.0006, 0.3346, 0.0573], ["C", 0.1667, 0.5, 0.0722], ["C", 0.3333, 0.8333, 0.0722], ["C", 0.1667, 1.0, 0.0722], ["C", 0.3333, 0.3333, 0.0722], ["C", 0.5, 0.6667, 0.0722], ["C", 0.5, 0.1667, 0.0722], ["C", 0.6667, 0.5, 0.0722], ["C", 0.8333, 0.8333, 0.0722], ["C", 0.6667, 1.0, 0.0722], ["C", 0.8333, 0.3333, 0.0722], ["C", 0.0, 0.6667, 0.0722], ["C", 0.0, 0.1667, 0.0722], ["Si", 0.1667, 0.5, 0.1157], ["Si", 0.3333, 0.8333, 0.1157], ["Si", 0.1667, 1.0, 0.1157], ["Si", 0.3333, 0.3333, 0.1157], ["Si", 0.5, 0.6667, 0.1157], ["Si", 0.5, 0.1667, 0.1157], ["Si", 0.6667, 0.5, 0.1157], ["Si", 0.8333, 0.8333, 0.1157], ["Si", 0.6667, 1.0, 0.1157], ["Si", 0.8333, 0.3333, 0.1157], ["Si", 0.0, 0.6667, 0.1157], ["Si", 0.0, 0.1667, 0.1157], ["C", 0.1667, 0.6667, 0.1302], ["C", 0.3333, 0.0, 0.1302], ["C", 0.1667, 0.1667, 0.1302], ["C", 0.3333, 0.5, 0.1302], ["C", 0.5, 0.8333, 0.1302], ["C", 0.5, 0.3333, 0.1302], ["C", 0.6667, 0.6667, 0.1302], ["C", 0.8333, 0.0, 0.1302], ["C", 0.6667, 0.1667, 0.1302], ["C", 0.8333, 0.5, 0.1302], ["C", 0.0, 0.8333, 0.1302], ["C", 0.0, 0.3333, 0.1302], ["Si", 0.1667, 0.6667, 0.1736], ["Si", 0.3333, 0.0, 0.1736], ["Si", 0.1667, 0.1667, 0.1736], ["Si", 0.3333, 0.5, 0.1736], ["Si", 0.5, 0.8333, 0.1736], ["Si", 0.5, 0.3333, 0.1736], ["Si", 0.6667, 0.6667, 0.1736], ["Si", 0.8333, 0.0, 0.1736], ["Si", 0.6667, 0.1667, 0.1736], ["Si", 0.8333, 0.5, 0.1736], ["Si", 0.0, 0.8333, 0.1736], ["Si", 0.0, 0.3333, 0.1736], ["C", 1.0, 0.5, 0.1879], ["C", 0.1667, 0.8333, 0.1879], ["C", 0.0, 0.0, 0.1879], ["C", 0.1667, 0.3333, 0.1879], ["C", 0.3333, 0.6667, 0.1879], ["C", 0.3333, 0.1667, 0.1879], ["C", 0.5, 0.5, 0.1879], ["C", 0.6667, 0.8333, 0.1879], ["C", 0.5, 1.0, 0.1879], ["C", 0.6667, 0.3333, 0.1879], ["C", 0.8333, 0.6667, 0.1879], ["C", 0.8333, 0.1667, 0.1879], ["Si", 1.0, 0.5, 0.2314], ["Si", 0.1667, 0.8333, 0.2314], ["Si", 0.0, 0.0, 0.2314], ["Si", 0.1667, 0.3333, 0.2314], ["Si", 0.3333, 0.6667, 0.2314], ["Si", 0.3333, 0.1667, 0.2314], ["Si", 0.5, 0.5, 0.2314], ["Si", 0.6667, 0.8333, 0.2314], ["Si", 0.5, 1.0, 0.2314], ["Si", 0.6667, 0.3333, 0.2314], ["Si", 0.8333, 0.6667, 0.2314], ["Si", 0.8333, 0.1667, 0.2314], ["C", 0.1667, 0.6667, 0.2459], ["C", 0.3333, 0.0, 0.2459], ["C", 0.1667, 0.1667, 0.2459], ["C", 0.3333, 0.5, 0.2459], ["C", 0.5, 0.8333, 0.2459], ["C", 0.5, 0.3333, 0.2459], ["C", 0.6667, 0.6667, 0.2459], ["C", 0.8333, 0.0, 0.2459], ["C", 0.6667, 0.1667, 0.2459], ["C", 0.8333, 0.5, 0.2459], ["C", 0.0, 0.8333, 0.2459], ["C", 0.0, 0.3333, 0.2459], ["H", 0.1667, 0.6667, 0.2705], ["H", 0.3333, 0.0, 0.2705], ["H", 0.1667, 0.1667, 0.2705], ["H", 0.3333, 0.5, 0.2705], ["H", 0.5, 0.8333, 0.2705], ["H", 0.5, 0.3333, 0.2705], ["H", 0.6667, 0.6667, 0.2705], ["H", 0.8333, 0.0, 0.2705], ["H", 0.6667, 0.1667, 0.2705], ["H", 0.8333, 0.5, 0.2705], ["H", 0.0, 0.8333, 0.2705], ["H", 0.0, 0.3333, 0.2705], ["O", 0.4464, 0.4939, 0.9097], ["Sc", 0.7488, 0.1732, 0.7571], ["O", 0.8861, 0.1215, 0.7322], ["O", 0.5676, 0.7879, 0.8993], ["Sc", 0.4432, 0.1493, 0.7495], ["O", 0.6024, 0.6624, 0.7874], ["O", 0.9319, 0.5211, 0.9026], ["O", 0.5986, 0.3618, 0.7328], ["O", 0.2737, 0.5002, 0.7845], ["O", 0.6273, 0.228, 0.7871], ["O", 0.1443, 0.0281, 0.8488], ["Sc", 0.5931, 0.3582, 0.8151], ["O", 0.9427, 0.8528, 0.7837], ["N", 0.9849, 0.2286, 0.8474], ["Sc", 0.3807, 0.7687, 0.8717], ["Sc", 0.156, 0.211, 0.8725], ["O", 0.1068, 0.3293, 0.9044], ["O", 0.837, 0.6575, 0.7271], ["O", 0.4927, 0.5101, 0.6668], ["Sc", 0.9745, 0.2865, 0.7026], ["O", 0.5618, 0.0833, 0.724], ["O", 0.6245, 0.5486, 0.8443], ["O", 0.0082, 0.9426, 0.7262], ["Sc", 0.9804, 0.1673, 0.9336], ["O", 0.256, 0.9387, 0.7286], ["O", 0.5141, 0.0159, 0.6678], ["Al", 0.6634, 0.1798, 0.6895], ["Sc", 0.904, 0.4695, 0.8029], ["O", 0.0859, 0.6772, 0.7868], ["O", 0.3844, 0.9134, 0.9034], ["Sc", 0.9428, 0.0186, 0.7616], ["O", 0.9531, 0.7055, 0.8428], ["Sc", 0.5626, 0.8022, 0.7617], ["Sc", 0.2746, 0.4937, 0.9279], ["O", 0.3436, 0.0419, 0.789], ["Sc", 0.1767, 0.0116, 0.9366], ["O", 0.8147, 0.1657, 0.6681], ["O", 0.7559, 0.6911, 0.8966], ["Sc", 0.3119, 0.0238, 0.8745], ["Sc", 0.2609, 0.1482, 0.8102], ["N", 0.3346, 0.6768, 0.9571], ["Sc", 0.1181, 0.6831, 0.926], ["O", 0.2865, 0.8453, 0.842], ["Sc", 0.7943, 0.72, 0.812], ["O", 0.0596, 0.6276, 0.7249], ["O", 0.9535, 0.0347, 0.8965], ["Sc", 0.1811, 0.0291, 0.6969], ["N", 0.6578, 0.9889, 0.7847], ["O", 0.8429, 0.6693, 0.6678], ["O", 0.4316, 0.3462, 0.7881], ["Al", 0.6516, 0.2191, 0.8699], ["O", 0.2166, 0.6071, 0.8963], ["O", 0.0017, 0.9993, 0.6683], ["O", 0.8191, 0.3164, 0.7167], ["Sc", 0.0077, 0.4048, 0.874], ["Sc", 0.4914, 0.8712, 0.9361], ["Sc", 0.8108, 0.0581, 0.8637], ["O", 0.5251, 0.5053, 0.9635], ["O", 0.1236, 0.1828, 0.7818], ["Sc", 0.4278, 0.5229, 0.8149], ["N", 0.6578, 0.336, 0.6711], ["O", 0.0994, 0.8476, 0.9035], ["O", 0.66, 0.3421, 0.9633], ["Sc", 0.485, 0.3516, 0.695], ["O", 0.839, 0.1897, 0.9611], ["O", 0.6752, 0.7764, 0.728], ["Sc", 0.0933, 0.3312, 0.8092], ["O", 0.9921, 0.5121, 0.9605], ["Sc", 0.834, 0.8209, 0.6971], ["O", 0.4617, 0.5011, 0.7264], ["Sc", 0.6505, 0.5555, 0.7506], ["O", 0.7822, 0.8514, 0.8482], ["O", 0.81, 0.2168, 0.8958], ["O", 0.6155, 0.0473, 0.854], ["Sc", 0.5209, 0.0335, 0.8107], ["Al", 0.6231, 0.7028, 0.8669], ["Sc", 0.0429, 0.7824, 0.749], ["O", 0.4671, 0.678, 0.8455], ["O", 0.996, 0.4787, 0.6686], ["Sc", 0.7676, 0.5199, 0.8767], ["O", 0.3388, 0.1703, 0.964], ["Sc", 0.1917, 0.5871, 0.7489], ["O", 0.4727, 0.1792, 0.8444], ["Sc", 0.2864, 0.355, 0.7504], ["O", 0.7598, 0.5307, 0.7905], ["O", 0.5134, 0.0202, 0.9642], ["Sc", 0.4883, 0.667, 0.6983], ["Sc", 0.6153, 0.6682, 0.9306], ["O", 0.3088, 0.2071, 0.725], ["O", 0.0777, 0.5293, 0.8346], ["O", 0.3489, 0.6936, 0.6687], ["Sc", 0.7968, 0.3444, 0.9313], ["O", 0.1593, 0.4053, 0.7257], ["N", 0.2858, 0.1609, 0.9036], ["Sc", 0.467, 0.3178, 0.9276], ["O", 0.1896, 0.8644, 0.6691], ["O", 0.9402, 0.3344, 0.7812], ["Al", 0.1185, 0.7156, 0.8268], ["O", 0.1614, 0.3299, 0.9617], ["Sc", 0.8646, 0.516, 0.6989], ["Sc", 0.3571, 0.8665, 0.7009], ["O", 0.3319, 0.1807, 0.6666], ["O", 0.6683, 0.8186, 0.6685], ["O", 0.2727, 0.3327, 0.8359], ["N", 0.6338, 0.3321, 0.9008], ["O", 0.6603, 0.8326, 0.9615], ["N", 0.3889, 0.7388, 0.7318], ["Sc", 0.963, 0.8664, 0.8741], ["O", 0.1636, 0.8372, 0.9623], ["O", 0.7708, 0.3732, 0.8441], ["O", 0.0111, 0.0189, 0.9614]]}, "structure_after_r2scan": {"lattice_angstrom": [[9.228, 5.328, 0.0], [-9.228, 5.328, 0.0], [0.0, 0.0, 43.522]], "sites_fractional": [["Si", 0.9997, 0.4966, 0.6314], ["Si", 0.17, 0.836, 0.6314], ["Si", 0.9971, 0.9958, 0.6307], ["Si", 0.1672, 0.3324, 0.6213], ["Si", 0.3346, 0.6714, 0.6311], ["Si", 0.3361, 0.1671, 0.6291], ["Si", 0.5011, 0.4989, 0.6293], ["Si", 0.6657, 0.8277, 0.6311], ["Si", 0.5023, 0.0008, 0.6296], ["Si", 0.6655, 0.3323, 0.6318], ["Si", 0.8353, 0.6634, 0.63], ["Si", 0.8264, 0.16, 0.63], ["C", 0.166, 0.666, 0.6168], ["C", 0.3349, 0.0002, 0.6152], ["C", 0.1655, 0.1638, 0.6154], ["C", 0.3337, 0.5022, 0.6156], ["C", 0.5017, 0.8329, 0.6156], ["C", 0.5002, 0.3334, 0.615], ["C", 0.6677, 0.6642, 0.6152], ["C", 0.8319, 0.9967, 0.6162], ["C", 0.6666, 0.1669, 0.6149], ["C", 0.8343, 0.4973, 0.6158], ["C", 0.0016, 0.8329, 0.6159], ["C", 0.9976, 0.3288, 0.6157], ["Si", 0.1663, 0.6673, 0.5729], ["Si", 0.334, 0.9999, 0.5721], ["Si", 0.1661, 0.1653, 0.5711], ["Si", 0.334, 0.5013, 0.5712], ["Si", 0.5005, 0.8336, 0.5724], ["Si", 0.5011, 0.3334, 0.572], ["Si", 0.6673, 0.6661, 0.5722], ["Si", 0.8321, 0.9985, 0.5725], ["Si", 0.6662, 0.1666, 0.5721], ["Si", 0.8334, 0.4997, 0.5726], ["Si", 0.0001, 0.8328, 0.5725], ["Si", 0.9987, 0.3325, 0.5713], ["C", 0.1667, 0.5, 0.5575], ["C", 0.3333, 0.8333, 0.5575], ["C", 0.1667, 1.0, 0.5575], ["C", 0.3333, 0.3333, 0.5575], ["C", 0.5, 0.6667, 0.5575], ["C", 0.5, 0.1667, 0.5575], ["C", 0.6667, 0.5, 0.5575], ["C", 0.8333, 0.8333, 0.5575], ["C", 0.6667, 1.0, 0.5575], ["C", 0.8333, 0.3333, 0.5575], ["C", 0.0, 0.6667, 0.5575], ["C", 0.0, 0.1667, 0.5575], ["Si", 0.1667, 0.5, 0.514], ["Si", 0.3333, 0.8333, 0.514], ["Si", 0.1667, 1.0, 0.514], ["Si", 0.3333, 0.3333, 0.514], ["Si", 0.5, 0.6667, 0.514], ["Si", 0.5, 0.1667, 0.514], ["Si", 0.6667, 0.5, 0.514], ["Si", 0.8333, 0.8333, 0.514], ["Si", 0.6667, 1.0, 0.514], ["Si", 0.8333, 0.3333, 0.514], ["Si", 0.0, 0.6667, 0.514], ["Si", 0.0, 0.1667, 0.514], ["C", 0.1667, 0.6667, 0.4995], ["C", 0.3333, 0.0, 0.4995], ["C", 0.1667, 0.1667, 0.4995], ["C", 0.3333, 0.5, 0.4995], ["C", 0.5, 0.8333, 0.4995], ["C", 0.5, 0.3333, 0.4995], ["C", 0.6667, 0.6667, 0.4995], ["C", 0.8333, 0.0, 0.4995], ["C", 0.6667, 0.1667, 0.4995], ["C", 0.8333, 0.5, 0.4995], ["C", 0.0, 0.8333, 0.4995], ["C", 0.0, 0.3333, 0.4995], ["Si", 0.1667, 0.6667, 0.4561], ["Si", 0.3333, 0.0, 0.4561], ["Si", 0.1667, 0.1667, 0.4561], ["Si", 0.3333, 0.5, 0.4561], ["Si", 0.5, 0.8333, 0.4561], ["Si", 0.5, 0.3333, 0.4561], ["Si", 0.6667, 0.6667, 0.4561], ["Si", 0.8333, 0.0, 0.4561], ["Si", 0.6667, 0.1667, 0.4561], ["Si", 0.8333, 0.5, 0.4561], ["Si", 0.0, 0.8333, 0.4561], ["Si", 0.0, 0.3333, 0.4561], ["C", 1.0, 0.5, 0.4418], ["C", 0.1667, 0.8333, 0.4418], ["C", 0.0, 0.0, 0.4418], ["C", 0.1667, 0.3333, 0.4418], ["C", 0.3333, 0.6667, 0.4418], ["C", 0.3333, 0.1667, 0.4418], ["C", 0.5, 0.5, 0.4418], ["C", 0.6667, 0.8333, 0.4418], ["C", 0.5, 1.0, 0.4418], ["C", 0.6667, 0.3333, 0.4418], ["C", 0.8333, 0.6667, 0.4418], ["C", 0.8333, 0.1667, 0.4418], ["Si", 1.0, 0.5, 0.3983], ["Si", 0.1667, 0.8333, 0.3983], ["Si", 0.0, 0.0, 0.3983], ["Si", 0.1667, 0.3333, 0.3983], ["Si", 0.3333, 0.6667, 0.3983], ["Si", 0.3333, 0.1667, 0.3983], ["Si", 0.5, 0.5, 0.3983], ["Si", 0.6667, 0.8333, 0.3983], ["Si", 0.5, 1.0, 0.3983], ["Si", 0.6667, 0.3333, 0.3983], ["Si", 0.8333, 0.6667, 0.3983], ["Si", 0.8333, 0.1667, 0.3983], ["C", 0.1667, 0.6667, 0.3838], ["C", 0.3333, 0.0, 0.3838], ["C", 0.1667, 0.1667, 0.3838], ["C", 0.3333, 0.5, 0.3838], ["C", 0.5, 0.8333, 0.3838], ["C", 0.5, 0.3333, 0.3838], ["C", 0.6667, 0.6667, 0.3838], ["C", 0.8333, 0.0, 0.3838], ["C", 0.6667, 0.1667, 0.3838], ["C", 0.8333, 0.5, 0.3838], ["C", 0.0, 0.8333, 0.3838], ["C", 0.0, 0.3333, 0.3838], ["H", 0.1667, 0.6667, 0.3592], ["H", 0.3333, 0.0, 0.3592], ["H", 0.1667, 0.1667, 0.3592], ["H", 0.3333, 0.5, 0.3592], ["H", 0.5, 0.8333, 0.3592], ["H", 0.5, 0.3333, 0.3592], ["H", 0.6667, 0.6667, 0.3592], ["H", 0.8333, 0.0, 0.3592], ["H", 0.6667, 0.1667, 0.3592], ["H", 0.8333, 0.5, 0.3592], ["H", 0.0, 0.8333, 0.3592], ["H", 0.0, 0.3333, 0.3592], ["Si", 0.0011, 0.502, 0.9984], ["Si", 0.1687, 0.8324, 0.9995], ["Si", 0.0004, 0.0048, 0.9995], ["Si", 0.1652, 0.3332, 0.9997], ["Si", 0.3318, 0.6672, 0.9963], ["Si", 0.3323, 0.1659, 0.0], ["Si", 0.4955, 0.4963, 1.0], ["Si", 0.6657, 0.8354, 0.9991], ["Si", 0.5018, 0.0039, 0.9999], ["Si", 0.6617, 0.3333, 0.9994], ["Si", 0.8336, 0.6671, 0.0083], ["Si", 0.8329, 0.171, 0.9997], ["C", 0.1664, 0.6664, 0.0136], ["C", 0.3325, 0.9995, 0.0144], ["C", 0.1662, 0.1673, 0.0146], ["C", 0.3322, 0.5013, 0.0136], ["C", 0.4992, 0.8333, 0.0136], ["C", 0.498, 0.3331, 0.0147], ["C", 0.6652, 0.6668, 0.0139], ["C", 0.8325, 0.0016, 0.0135], ["C", 0.6673, 0.1705, 0.0146], ["C", 0.8326, 0.4993, 0.0141], ["C", 0.0011, 0.8362, 0.0138], ["C", 0.0, 0.336, 0.0142], ["Si", 0.1676, 0.6664, 0.0571], ["Si", 0.3334, 0.9995, 0.0575], ["Si", 0.1666, 0.1672, 0.0576], ["Si", 0.3325, 0.5001, 0.0571], ["Si", 0.4994, 0.8332, 0.057], ["Si", 0.4988, 0.3324, 0.0577], ["Si", 0.6656, 0.6665, 0.0585], ["Si", 0.833, 0.0009, 0.0573], ["Si", 0.6665, 0.1671, 0.0576], ["Si", 0.8333, 0.4989, 0.0584], ["Si", 0.001, 0.8346, 0.0585], ["Si", 0.0005, 0.3342, 0.0574], ["C", 0.1667, 0.5, 0.0722], ["C", 0.3333, 0.8333, 0.0722], ["C", 0.1667, 1.0, 0.0722], ["C", 0.3333, 0.3333, 0.0722], ["C", 0.5, 0.6667, 0.0722], ["C", 0.5, 0.1667, 0.0722], ["C", 0.6667, 0.5, 0.0722], ["C", 0.8333, 0.8333, 0.0722], ["C", 0.6667, 1.0, 0.0722], ["C", 0.8333, 0.3333, 0.0722], ["C", 0.0, 0.6667, 0.0722], ["C", 0.0, 0.1667, 0.0722], ["Si", 0.1667, 0.5, 0.1157], ["Si", 0.3333, 0.8333, 0.1157], ["Si", 0.1667, 1.0, 0.1157], ["Si", 0.3333, 0.3333, 0.1157], ["Si", 0.5, 0.6667, 0.1157], ["Si", 0.5, 0.1667, 0.1157], ["Si", 0.6667, 0.5, 0.1157], ["Si", 0.8333, 0.8333, 0.1157], ["Si", 0.6667, 1.0, 0.1157], ["Si", 0.8333, 0.3333, 0.1157], ["Si", 0.0, 0.6667, 0.1157], ["Si", 0.0, 0.1667, 0.1157], ["C", 0.1667, 0.6667, 0.1302], ["C", 0.3333, 0.0, 0.1302], ["C", 0.1667, 0.1667, 0.1302], ["C", 0.3333, 0.5, 0.1302], ["C", 0.5, 0.8333, 0.1302], ["C", 0.5, 0.3333, 0.1302], ["C", 0.6667, 0.6667, 0.1302], ["C", 0.8333, 0.0, 0.1302], ["C", 0.6667, 0.1667, 0.1302], ["C", 0.8333, 0.5, 0.1302], ["C", 0.0, 0.8333, 0.1302], ["C", 0.0, 0.3333, 0.1302], ["Si", 0.1667, 0.6667, 0.1736], ["Si", 0.3333, 0.0, 0.1736], ["Si", 0.1667, 0.1667, 0.1736], ["Si", 0.3333, 0.5, 0.1736], ["Si", 0.5, 0.8333, 0.1736], ["Si", 0.5, 0.3333, 0.1736], ["Si", 0.6667, 0.6667, 0.1736], ["Si", 0.8333, 0.0, 0.1736], ["Si", 0.6667, 0.1667, 0.1736], ["Si", 0.8333, 0.5, 0.1736], ["Si", 0.0, 0.8333, 0.1736], ["Si", 0.0, 0.3333, 0.1736], ["C", 1.0, 0.5, 0.1879], ["C", 0.1667, 0.8333, 0.1879], ["C", 0.0, 0.0, 0.1879], ["C", 0.1667, 0.3333, 0.1879], ["C", 0.3333, 0.6667, 0.1879], ["C", 0.3333, 0.1667, 0.1879], ["C", 0.5, 0.5, 0.1879], ["C", 0.6667, 0.8333, 0.1879], ["C", 0.5, 1.0, 0.1879], ["C", 0.6667, 0.3333, 0.1879], ["C", 0.8333, 0.6667, 0.1879], ["C", 0.8333, 0.1667, 0.1879], ["Si", 1.0, 0.5, 0.2314], ["Si", 0.1667, 0.8333, 0.2314], ["Si", 0.0, 0.0, 0.2314], ["Si", 0.1667, 0.3333, 0.2314], ["Si", 0.3333, 0.6667, 0.2314], ["Si", 0.3333, 0.1667, 0.2314], ["Si", 0.5, 0.5, 0.2314], ["Si", 0.6667, 0.8333, 0.2314], ["Si", 0.5, 1.0, 0.2314], ["Si", 0.6667, 0.3333, 0.2314], ["Si", 0.8333, 0.6667, 0.2314], ["Si", 0.8333, 0.1667, 0.2314], ["C", 0.1667, 0.6667, 0.2459], ["C", 0.3333, 0.0, 0.2459], ["C", 0.1667, 0.1667, 0.2459], ["C", 0.3333, 0.5, 0.2459], ["C", 0.5, 0.8333, 0.2459], ["C", 0.5, 0.3333, 0.2459], ["C", 0.6667, 0.6667, 0.2459], ["C", 0.8333, 0.0, 0.2459], ["C", 0.6667, 0.1667, 0.2459], ["C", 0.8333, 0.5, 0.2459], ["C", 0.0, 0.8333, 0.2459], ["C", 0.0, 0.3333, 0.2459], ["H", 0.1667, 0.6667, 0.2705], ["H", 0.3333, 0.0, 0.2705], ["H", 0.1667, 0.1667, 0.2705], ["H", 0.3333, 0.5, 0.2705], ["H", 0.5, 0.8333, 0.2705], ["H", 0.5, 0.3333, 0.2705], ["H", 0.6667, 0.6667, 0.2705], ["H", 0.8333, 0.0, 0.2705], ["H", 0.6667, 0.1667, 0.2705], ["H", 0.8333, 0.5, 0.2705], ["H", 0.0, 0.8333, 0.2705], ["H", 0.0, 0.3333, 0.2705], ["O", 0.4738, 0.4863, 0.9067], ["Sc", 0.7429, 0.1507, 0.7568], ["O", 0.8801, 0.0993, 0.7316], ["O", 0.5755, 0.7681, 0.9007], ["Sc", 0.4407, 0.1324, 0.75], ["O", 0.5998, 0.6382, 0.7878], ["O", 0.9426, 0.4984, 0.9021], ["O", 0.598, 0.3456, 0.7322], ["O", 0.272, 0.4798, 0.7846], ["O", 0.6174, 0.2014, 0.7857], ["O", 0.144, 0.9999, 0.8484], ["Sc", 0.5906, 0.3369, 0.8134], ["O", 0.9366, 0.8296, 0.7836], ["N", 0.9882, 0.2028, 0.8489], ["Sc", 0.386, 0.7413, 0.8725], ["Sc", 0.1659, 0.1864, 0.8727], ["O", 0.14, 0.3141, 0.9044], ["O", 0.8343, 0.6427, 0.7265], ["O", 0.4889, 0.4978, 0.6666], ["Sc", 0.9689, 0.2653, 0.7027], ["O", 0.5569, 0.0669, 0.7231], ["O", 0.6286, 0.5226, 0.8443], ["O", 0.0057, 0.9243, 0.7262], ["Sc", 0.984, 0.162, 0.933], ["O", 0.2516, 0.9205, 0.7282], ["O", 0.5124, 0.0088, 0.6672], ["Al", 0.661, 0.1688, 0.6892], ["Sc", 0.9027, 0.4479, 0.8032], ["O", 0.0869, 0.6529, 0.7868], ["O", 0.3908, 0.8885, 0.9028], ["Sc", 0.9368, 0.996, 0.7614], ["O", 0.9548, 0.6768, 0.8425], ["Sc", 0.554, 0.7743, 0.762], ["Sc", 0.2975, 0.4799, 0.9298], ["O", 0.3364, 0.0146, 0.7886], ["Sc", 0.1676, 0.9973, 0.9352], ["O", 0.8124, 0.157, 0.6675], ["O", 0.7664, 0.6652, 0.8973], ["Sc", 0.3057, 0.9869, 0.8747], ["Sc", 0.2528, 0.1203, 0.8095], ["N", 0.3275, 0.6678, 0.9565], ["Sc", 0.1311, 0.6671, 0.9278], ["O", 0.2933, 0.8163, 0.8413], ["Sc", 0.7908, 0.6967, 0.8127], ["O", 0.0529, 0.6063, 0.7254], ["O", 0.9755, 0.0145, 0.8988], ["Sc", 0.1788, 0.0145, 0.6968], ["N", 0.6481, 0.9643, 0.7837], ["O", 0.8412, 0.6612, 0.6675], ["O", 0.4266, 0.3201, 0.7868], ["Al", 0.6316, 0.1971, 0.8656], ["O", 0.2251, 0.5832, 0.8974], ["O", 0.0007, 0.9944, 0.6684], ["O", 0.8152, 0.2981, 0.7166], ["Sc", 0.0283, 0.3858, 0.877], ["Sc", 0.4979, 0.859, 0.9369], ["Sc", 0.8163, 0.0379, 0.8674], ["O", 0.4975, 0.497, 0.9625], ["O", 0.1178, 0.1597, 0.7813], ["Sc", 0.4239, 0.4969, 0.815], ["N", 0.6567, 0.3264, 0.6708], ["O", 0.1109, 0.8294, 0.9024], ["O", 0.6614, 0.3432, 0.9621], ["Sc", 0.4817, 0.338, 0.695], ["O", 0.8399, 0.1816, 0.9622], ["O", 0.6716, 0.7599, 0.7281], ["Sc", 0.0884, 0.3071, 0.81], ["O", 0.9901, 0.5049, 0.9609], ["Sc", 0.831, 0.8091, 0.697], ["O", 0.4592, 0.4847, 0.7263], ["Sc", 0.65, 0.5375, 0.7505], ["O", 0.7806, 0.8234, 0.8505], ["O", 0.8525, 0.1993, 0.9025], ["O", 0.6281, 0.0357, 0.8548], ["Sc", 0.515, 0.0077, 0.8105], ["Al", 0.6202, 0.6646, 0.8689], ["Sc", 0.0413, 0.7634, 0.7491], ["O", 0.4687, 0.647, 0.847], ["O", 0.9933, 0.4709, 0.6681], ["Sc", 0.7817, 0.4979, 0.8756], ["O", 0.3313, 0.162, 0.9628], ["Sc", 0.187, 0.5668, 0.749], ["O", 0.4689, 0.1526, 0.8431], ["Sc", 0.282, 0.3355, 0.7503], ["O", 0.7583, 0.508, 0.7897], ["O", 0.512, 0.0123, 0.9631], ["Sc", 0.4855, 0.6519, 0.698], ["Sc", 0.6319, 0.6574, 0.931], ["O", 0.3081, 0.1904, 0.7249], ["O", 0.0777, 0.5004, 0.8349], ["O", 0.3486, 0.6841, 0.6684], ["Sc", 0.8035, 0.3273, 0.9318], ["O", 0.1544, 0.3848, 0.7253], ["N", 0.3006, 0.1393, 0.9023], ["Sc", 0.4764, 0.297, 0.926], ["O", 0.1886, 0.8555, 0.6687], ["O", 0.9334, 0.308, 0.7818], ["Al", 0.122, 0.6873, 0.827], ["O", 0.1589, 0.3267, 0.9622], ["Sc", 0.8603, 0.5002, 0.6988], ["Sc", 0.3592, 0.856, 0.7009], ["O", 0.3271, 0.1716, 0.6663], ["O", 0.6665, 0.8101, 0.6684], ["O", 0.272, 0.3055, 0.835], ["N", 0.6445, 0.3042, 0.8996], ["O", 0.6609, 0.8224, 0.9614], ["N", 0.384, 0.7204, 0.7315], ["Sc", 0.9654, 0.8418, 0.8739], ["O", 0.1587, 0.8292, 0.962], ["O", 0.7631, 0.3474, 0.8419], ["O", 0.0083, 0.0107, 0.9618]]}, "definitions": "The barrier for holes is the channel's valence edge less the insulator's, and that for electrons is the insulator's conduction edge less the channel's. By our own rule, the glass's valence edge passes over one filled level for every 20 anions, which in oxides usually puts it 0.2 to 0.7 eV under the highest, and with nitrogen can put it further. Its conduction edge passes over up to as many empty levels that are spread over fewer than ten atoms.", "run_times": ["r²SCAN and HSE06 on the channel's crystal (8 atoms): 8 s on 16 vCPUs (Intel Xeon).", "melt, quench and vibrations of the glass with PET-MAD, 6 runs (107 atoms): 1,516 to 3,002 s each on 4 vCPUs (AMD EPYC, Intel Xeon).", "r²SCAN relaxation of the glass in the DFT code, 6 runs (107 atoms): 101 to 577 s each on 16 vCPUs (AMD EPYC, Intel Xeon).", "levels of the glass in the DFT code, once with HSE06 and twice with dielectric-dependent PBE0, 6 runs (107 atoms): 241 to 368 s each on 16 vCPUs (AMD EPYC).", "melt and quench of the insulator on the channel with PET-MAD, 10 runs (279 atoms): 813 to 1,765 s each on 16 vCPUs (AMD EPYC, Intel Xeon).", "r²SCAN relaxation of the stack in the DFT code, 10 runs (375 atoms): 163 to 303 s each on 16 vCPUs (AMD EPYC, Intel Xeon)."]}